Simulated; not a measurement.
{"series": "Hf(cyclo[C(CH2)CHCHCHCH])(MeCp)* → Hf(MeCp)* + cyclo[C(CH2)CHCHCHCH]* (MeCp is methylcyclopentadienyl, C6H7), on the clean faces of conductors", "what_changes": "the face", "about": "These values are gathered from the members' own records, and the series may have further members that aren't given here. A pair of members is compared in the methods that have both. The methods disagree on it if two put it in opposite orders, each by more than any stated margin, and it's otherwise too close to tell if one is within that margin. Signs are counted likewise. A percentage is null where the mean size is within the margin. Agreement between methods doesn't show that they're right.", "quantities": [{"quantity": "the reaction's energy, in eV", "methods_and_checks": ["Plane-wave PAW DFT. rev-vdW-DF2 made the structures and vibrations, from starts that learned potentials proposed, and r²SCAN+rVV10, optB88-vdW and RPBE are single points on those structures. optB88-vdW is close kin to rev-vdW-DF2, so their agreement shows little, and RPBE has no dispersion, so it binds large fragments too weakly. A star marks what is adsorbed. Each fragment is alone in its cell on a clean face, where a film that grows is crowded and rough. Energies are electronic, with no zero-point energy unless they say so. Against 9 binding energies of H, O and small molecules on Ru, Rh and Ir, derived from measurements, the mean absolute error was 0.33 eV (29% of the mean size) in rev-vdW-DF2, 0.49 (43%) in r²SCAN+rVV10, 0.33 (29%) in optB88-vdW and 0.29 (25%) in RPBE. In rev-vdW-DF2, all of them were too strong. RPBE's error is mostly that of NH₃ and two alkanes, which it binds too weakly or not at all. In rev-vdW-DF2, 7 differences between them of over 0.2 eV (0.61 on average) were 25% off, and 100% had the right sign. So rev-vdW-DF2 missed our pass mark (0.2 eV and 25%, with differences under 50% off and 85% right in sign). Trends between faces are barely tested. No measured case had a halogen, a precursor or a large ligand, or was on Mo or a compound. In all 26 whole reactions that were checked against tabulated enthalpies (of metal halides, carbonyls and RuO₄), all four methods put the way from the gaseous precursor to the film too far uphill, by a mean 1.6 to 1.9 eV a molecule (47% to 57% of the mean size). Their spread doesn't show this error, and how it's shared among the steps is unknown."], "members": [{"member": "HfN(100)", "note": "Hf(cyclo[C(CH2)CHCHCHCH])(MeCp)* has a ring that lies on the slab, and holds its Hf by only one carbon, so it's well on the way to splitting.", "rev-vdW-DF2": 0.79, "r²SCAN+rVV10": 0.69, "optB88-vdW": 0.68, "RPBE": 0.22}, {"member": "HfSi(210)", "note": "Hf(cyclo[C(CH2)CHCHCHCH])(MeCp)* has a ring that lies on the slab, and holds its Hf by only one carbon, so it's well on the way to splitting.", "rev-vdW-DF2": 0.36, "r²SCAN+rVV10": 0.45, "optB88-vdW": 0.39, "RPBE": 0.09}], "agreement": {"margin": 0.05, "all methods but RPBE": {"on_each_member's_sign": {"agree": 2, "disagree": 0}, "on_each_pair's_order": {"agree": 1, "disagree": 0}}, "all methods": {"on_each_member's_sign": {"agree": 2, "disagree": 0}, "on_each_pair's_order": {"agree": 1, "disagree": 0}}, "r²SCAN+rVV10 against rev-vdW-DF2": {"on_each_member's_sign": {"agree": 2, "disagree": 0}, "on_each_pair's_order": {"agree": 1, "disagree": 0}, "mean_difference": -0.005, "mean_absolute_difference_as_percent_of_the_mean_size": 16.5, "mean_absolute_difference_in_changes_between_members_as_percent_of_their_mean_size": 44.2}, "optB88-vdW against rev-vdW-DF2": {"on_each_member's_sign": {"agree": 2, "disagree": 0}, "on_each_pair's_order": {"agree": 1, "disagree": 0}, "mean_difference": -0.04, "mean_absolute_difference_as_percent_of_the_mean_size": 12.2, "mean_absolute_difference_in_changes_between_members_as_percent_of_their_mean_size": 32.6}, "RPBE against rev-vdW-DF2": {"on_each_member's_sign": {"agree": 2, "disagree": 0}, "on_each_pair's_order": {"agree": 1, "disagree": 0}, "mean_difference": -0.42, "mean_absolute_difference_as_percent_of_the_mean_size": 73.0, "mean_absolute_difference_in_changes_between_members_as_percent_of_their_mean_size": 69.8}}}, {"quantity": "the barrier, as the rise from the reactants to the highest of them, the top and the products, in eV", "methods_and_checks": ["Plane-wave PAW DFT. rev-vdW-DF2 made the structures and vibrations, from starts that learned potentials proposed, and r²SCAN+rVV10, optB88-vdW and RPBE are single points on those structures. optB88-vdW is close kin to rev-vdW-DF2, so their agreement shows little, and RPBE has no dispersion, so it binds large fragments too weakly. A star marks what is adsorbed. Each fragment is alone in its cell on a clean face, where a film that grows is crowded and rough. Energies are electronic, with no zero-point energy unless they say so. Against 15 barriers of small molecules on Ru, Rh, Ir and NiAl, derived from measurements (three are those of functionals that match molecular beams, one of them RPBE), the mean absolute error was 0.41 eV (46% of the mean size) in rev-vdW-DF2, 0.50 (55%) in r²SCAN+rVV10, 0.35 (39%) in optB88-vdW and 0.16 (18%) in RPBE. On average rev-vdW-DF2 put the 7 from the gas 0.56 eV (77%) too low, the 5 splittings on the surface 0.29 eV (31%) too low and the 3 recombinations 0.28 eV (22%) too high. In rev-vdW-DF2, 29 differences between them of over 0.2 eV (0.87 on average) were 58% off, and 86% had the right sign. So rev-vdW-DF2 missed our pass mark (0.2 eV and 25%, with differences under 50% off and 85% right in sign). RPBE met it. Trends between faces are barely tested. No measured case had a halogen, a precursor or a large ligand, or was on Mo or a silicide. In all 26 whole reactions that were checked against tabulated enthalpies (of metal halides, carbonyls and RuO₄), all four methods put the way from the gaseous precursor to the film too far uphill, by a mean 1.6 to 1.9 eV a molecule (47% to 57% of the mean size). Their spread doesn't show this error, and how it's shared among the steps is unknown."], "members": [{"member": "HfN(100)", "note": "Hf(cyclo[C(CH2)CHCHCHCH])(MeCp)* has a ring that lies on the slab, and holds its Hf by only one carbon, so it's well on the way to splitting. ", "rev-vdW-DF2": 1.51, "r²SCAN+rVV10": 1.58, "optB88-vdW": 1.42, "RPBE": 1.23}, {"member": "HfSi(210)", "note": "Hf(cyclo[C(CH2)CHCHCHCH])(MeCp)* has a ring that lies on the slab, and holds its Hf by only one carbon, so it's well on the way to splitting.", "rev-vdW-DF2": 0.83, "r²SCAN+rVV10": 0.97, "optB88-vdW": 0.8, "RPBE": 0.64}], "agreement": {"margin": 0.05, "all methods but RPBE": {"on_each_member's_sign": {"agree": 2, "disagree": 0}, "on_each_pair's_order": {"agree": 1, "disagree": 0}}, "all methods": {"on_each_member's_sign": {"agree": 2, "disagree": 0}, "on_each_pair's_order": {"agree": 1, "disagree": 0}}, "r²SCAN+rVV10 against rev-vdW-DF2": {"on_each_member's_sign": {"agree": 2, "disagree": 0}, "on_each_pair's_order": {"agree": 1, "disagree": 0}, "mean_difference": 0.105, "mean_absolute_difference_as_percent_of_the_mean_size": 9.0, "mean_absolute_difference_in_changes_between_members_as_percent_of_their_mean_size": 10.3}, "optB88-vdW against rev-vdW-DF2": {"on_each_member's_sign": {"agree": 2, "disagree": 0}, "on_each_pair's_order": {"agree": 1, "disagree": 0}, "mean_difference": -0.06, "mean_absolute_difference_as_percent_of_the_mean_size": 5.1, "mean_absolute_difference_in_changes_between_members_as_percent_of_their_mean_size": 8.8}, "RPBE against rev-vdW-DF2": {"on_each_member's_sign": {"agree": 2, "disagree": 0}, "on_each_pair's_order": {"agree": 1, "disagree": 0}, "mean_difference": -0.235, "mean_absolute_difference_as_percent_of_the_mean_size": 20.1, "mean_absolute_difference_in_changes_between_members_as_percent_of_their_mean_size": 13.2}}}]}